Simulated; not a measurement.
{"fragment": "cyclo[CH2CHCHCHCHCHCHCH]", "formula": "C8H9", "face": "Rh(100)", "about": "Part of a network of reactions for the thermal atomic layer deposition of Rh on itself. The slab was cut from the crystal at rev-vdW-DF2's lattice (a = 3.811 Å), and is 7.6 Å thick, with its lowest 60% of atoms held. In rev-vdW-DF2 its surface energy is 14% above that of the lowest face that was tried, (111). In rev-vdW-DF2's tests of this slab with Cl, CO and an adatom, a finer k-mesh than the energies' moved an energy of adsorption by up to 0.01 eV (0.6%), a wider cell (where the site was the same) by 0.007 eV (0.4%), and more held layers by 0.02 eV (1.1%), where the percentages are of those energies' mean size.", "method": "Plane-wave PAW DFT. rev-vdW-DF2 made the structures and vibrations, from starts that learned potentials proposed, and r²SCAN+rVV10, optB88-vdW and RPBE are single points on those structures. optB88-vdW is close kin to rev-vdW-DF2, so their agreement shows little, and RPBE has no dispersion, so it binds large fragments too weakly. A star marks what is adsorbed. Each fragment is alone in its cell on a clean face, where a film that grows is crowded and rough. Energies are electronic, with no zero-point energy unless they say so. The slab is Rh80, with its lowest 48 atoms held, in a cell of 1.16 nm² by 25 Å, with a dipole correction. Its k-mesh is 2×2 shifted for structures and 3×3 for energies, which are extrapolated from a Gaussian smearing of 0.2 eV. Each energy had a search for lower electronic states. rev-vdW-DF2's also tested for a magnet, and the other methods have spin only where it found one. Free molecules and solids were relaxed in rev-vdW-DF2 too, in cells and meshes of their own, and each method has one cutoff for them and the slab. Atoms count as bonded within 1.22 times the sum of their covalent radii plus 0.1 Å, and hollows of different stacking aren't told apart. Wavenumbers are with the slab held still, so by the reduced mass the stretch of a bond to one of its atoms is too low, by up to about half where that atom is much the lighter.", "search": "The learned potential PET-MAD relaxed 112 starts, which were made by docking it at random sites. It then tried 96 changes to the lowest. Another learned potential relaxed 144 more starts. DFT relaxed 3 of the proposed structures.", "known_errors": ["Against 9 binding energies of H, O and small molecules on Ru, Rh and Ir, derived from measurements, the mean absolute error was 0.33 eV (29% of the mean size) in rev-vdW-DF2, 0.49 (43%) in r²SCAN+rVV10, 0.33 (29%) in optB88-vdW and 0.29 (25%) in RPBE. In rev-vdW-DF2, all of them were too strong. RPBE's error is mostly that of NH₃ and two alkanes, which it binds too weakly or not at all. In rev-vdW-DF2, 7 differences between them of over 0.2 eV (0.61 on average) were 25% off, and 100% had the right sign. So rev-vdW-DF2 missed our pass mark (0.2 eV and 25%, with differences under 50% off and 85% right in sign). Trends between faces are barely tested. No measured case had a halogen, a precursor or a large ligand, or was on Mo or a compound.", "A random 75 early fragments were searched again, about three times as hard and from another seed. In rev-vdW-DF2 that found a state over 0.1 eV lower (3% of a mean formation energy) in 6 of them, by at most 0.8 eV. The larger ones among them had had about 50 to 65 starts on PET-MAD, where later ones have 112."], "first_starts_that_became_something_else_on_PET-MAD": {"cyclo[CCHCH2CHCHCHCHCH]* + H*": 8, "cyclo[CCH2CHCHCHCHCHCH]* + H*": 6, "cyclo[CCHCHCH2CHCHCHCH]* + H*": 5, "[CH]1[CH][CH]2[CH][CH][CH2][CH]2[CH]1*": 2, "others": 8}, "formation_energy_eV": {"reaction": "8 CH4(g) → cyclo[CH2CHCHCHCHCHCHCH]* + 11.5 H2(g)", "rev-vdW-DF2": 5.76, "r²SCAN+rVV10": 6.38, "optB88-vdW": 5.82, "RPBE": 8.87, "range": "3.11 eV, 46% of their mean size (0.62 eV without RPBE)", "signs": "agree"}, "in_rev-vdW-DF2": {"bonded": "C to 1 Rh (×7)", "bonds_to_the_slab_Å": {"C1–Rh(s)": [2.21], "C3–Rh(s)": [2.18], "C5–Rh(s)": [2.35], "C7–Rh(s)": [2.11], "C12–Rh(s)": [2.15], "C14–Rh(s)": [2.19], "C16–Rh(s)": [2.19]}, "own_bonds_Å": {"C1–C3": 1.46, "C3–C5": 1.43, "C5–C7": 1.45, "C7–C9": 1.52, "C9–C12": 1.51, "C12–C14": 1.43, "C1–C16": 1.43, "C14–C16": 1.45}, "bader_charge_e": -0.2, "bader_charges_e": {"C1": -0.07, "C3": -0.07, "C5": -0.09, "C7": -0.07, "C9": 0.07, "C12": -0.07, "C14": -0.09, "C16": -0.07}, "work_function_eV": {"clean": 5.37, "with_it": 4.39}, "d_band_centre_of_the_bonded_atoms_when_clean_eV": -1.69, "largest_move_of_a_slab_atom_Å": 0.17, "wavenumbers_cm-1": "65 82 104 164 287 295 318 327 360 384 431 496 553 605 678 685 760 769 777 809 828 840 845 905 930 943 985 1053 1087 1181 1240 1253 1268 1314 1343 1365 1388 1395 1418 1431 1437 1450 2849 2883 2954 2967 2982 2989 2991 3006 3022", "poses_and_their_eV_above_it_on_the_structures_mesh": [["C to 1 Rh (×7)", 0.0], ["C to 1 Rh (×7)", 0.35]], "structure_Å": "C1 0.00 0.00 2.24; H2 -0.24 -1.02 2.57; C3 1.44 0.20 2.21; H4 1.97 -0.70 2.56; C5 2.29 1.35 2.12; H6 3.35 1.10 2.27; C7 2.03 2.77 2.17; H8 2.95 3.31 2.43; C9 0.84 3.40 2.87; H10 1.10 4.46 3.01; H11 0.76 2.95 3.89; C12 -0.53 3.38 2.23; H13 -1.08 4.31 2.42; C14 -1.40 2.26 2.09; H15 -2.48 2.50 2.18; C16 -1.17 0.82 2.18; H17 -2.08 0.28 2.48; Rh(s) -0.72 0.14 0.16; Rh(s) 2.03 0.16 0.11; Rh(s) 2.03 2.90 0.06; Rh(s) -0.66 2.92 0.14"}, "run_times": ["a search for a fragment's poses with the learned potential PET-MAD (97 atoms): 714 s on 16 vCPUs (AMD EPYC).", "relaxations with a learned potential, and not DFT (97 atoms): 23 s on one shared H100.", "rev-vdW-DF2 relaxation of a slab, 4 runs (80 to 97 atoms): 67 to 263 s each on 16 vCPUs (AMD EPYC, Intel Xeon).", "rev-vdW-DF2 single point on a slab, with a search for lower electronic states, 3 runs (80 to 97 atoms): 36 to 592 s each on 16 vCPUs (AMD EPYC).", "r²SCAN+rVV10 single point on a slab, with a search for lower electronic states, 2 runs (80 to 97 atoms): 157 to 337 s each on 16 vCPUs (AMD EPYC, Intel Xeon).", "optB88-vdW single point on a slab, with a search for lower electronic states, 2 runs (80 to 97 atoms): 78 to 129 s each on 16 vCPUs (AMD EPYC, Intel Xeon).", "RPBE single point on a slab, with a search for lower electronic states, 2 runs (80 to 97 atoms): 65 to 153 s each on 16 vCPUs (AMD EPYC, Intel Xeon).", "rev-vdW-DF2 force constants of an adsorbate by finite differences in the DFT code, 3 runs (97 atoms): 904 to 2,386 s each on 16 vCPUs (AMD EPYC, Intel Xeon)."]}